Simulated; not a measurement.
{"formula": "V2CuGa", "space_group": "P4/mmm", "property": "magnetic ground state among collinear orders", "method": {"name": "r²SCAN", "program": "dft", "known_error": "On metals of V to Ni other than oxides and halides in our tests, it told rightly whether a magnet has a net moment or is an antiferromagnet in 82 of 96, made strong magnets' net moments 14% too large on average, and gave moments to 13 of 22 that have no magnetic order. Its competing phases and elements may have used any of our builds. Put on one zero, their energies agreed within 0.13 meV per atom in nine of ten, but about one magnetic run in fifty ended in another state."}, "notes": ["The moments are spins alone, and a site's is that within a sphere whose radius is about 0.4 of its atom's shortest bond.", "Plain r²SCAN's moments in the antiferromagnetic metals that we tested were about right where the measured ones are large, but 1 to 2 μB too high where those are about 2 μB or less. Plain r²SCAN also gives moments, small or large, to many metals that have no magnetic order."], "caution": "Some of these results are doubtful; see the notes after them.", "values": {"magnetic_order": "antiferromagnetic", "kind_of_order_is_decided_in_this_method": true, "net_moment_μB_per_formula_unit": 0.0, "site_moments_μB": {"V": [1.42, -1.42]}, "list_of_orders": [{"order": "the ground state's order (spins opposed in all of the V–V pairs at 2.53 Å and all at 4.04 Å)", "energy_meV_per_magnetic_atom": -116}, {"order": "spins opposed in all of the V–V pairs at 2.53 Å and none at 4.04 Å", "energy_meV_per_magnetic_atom": -72}, {"order": "spins opposed in half of the V–V pairs at 2.53 Å and all at 4.04 Å (0.8 μB on V)", "energy_meV_per_magnetic_atom": -11.1}, {"order": "spins opposed in half of the V–V pairs at 2.53 Å and none at 4.04 Å (0.8 μB on V)", "energy_meV_per_magnetic_atom": -1.6}, {"order": "no moments", "energy_meV_per_magnetic_atom": 0}]}, "structure": {"cell": {"a": 3.619, "c": 4.074}, "sites": [["V", "2e", 0, 0.5, 0.5], ["Cu", "1a", 0, 0, 0], ["Ga", "1c", 0.5, 0.5, 0]], "relaxed_in": "r²SCAN", "starting_structure": "a calculated one from the Alexandria database"}, "ground_state": {"method": "r²SCAN", "program": "dft", "energy_above_hull_meV_per_atom": 0}, "notes_on_the_results": {"notes": ["By their coarse meshes of k-points, the list's energies can be several meV off.", "Spins are opposed in all of the V–V pairs at 2.56 Å and in none at 3.62 Å.", "This is the lowest state found from eight collinear starts. The list's distances and energies, per V, are from rougher runs with fewer k-points, on the structure relaxed from parallel spins. With the two compared states relaxed and with the full k-points, this state lies 128 meV per V below the state without moments."]}}